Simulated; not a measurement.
{"formula": "CeMo2SbO9", "space_group": "C2/c", "property": "relaxed structure and formation energy", "method": {"name": "r²SCAN+U (U = 1 eV on Ce and 2.7 eV on Mo)", "program": "dft", "known_error": "On oxides and halides of Ce and uranium in our tests, it missed measured formation enthalpies by 0.04 eV per atom on average."}, "notes": ["A learned potential took the relaxation's first steps, and DFT finished it. No distortion of lower symmetry was looked for, except any that an order of spins or orbitals brings, so the crystal may be unstable against one.", "The values with spin–orbit coupling rest on a further run, with no atom moved and the spins started along c. All the others leave it out.", "The hull is built from a list of measured and predicted phases of these elements, in the same method. Most of those were relaxed by a learned potential and then loosely by DFT, which in a few left the potential's cell as it was.", "The energies of the metals with a U, and of O₂, F₂ and Cl₂, each have a shift that is fitted to measured formation enthalpies.", "A label such as Ce1 counts that element's sites, in the structure's order.", "The formation energy is relative to Ce's fitted energy, Mo's fitted energy, rhombohedral Sb and O₂'s fitted energy.", "Our list of phases has no other structure of this formula, so none was compared.", "The electrons with a U may settle in several states, and this is the lowest that a search found in this cell. The moment on Ce is the spin alone, without the orbital moment, which opposes the spin and is usually larger.", "The formation energy isn't corrected for spin–orbit coupling.", "In our tests on UO₂, CeO₂ and CeF₃, the gap in r²SCAN+U was about 1 to 3 eV too narrow (against the measured gaps in Chen and Kaltsoyannis, J. Phys. Chem. C 126, 11426, 2022; Lukens et al., Chemical Science, 2023; and Itoh et al., Journal of Luminescence, 2009).", "r²SCAN+U can choose the wrong magnetic order, or give one to a crystal that really has none."], "caution": "Some of these results are doubtful; see the notes after them.", "structure": {"cell": {"a": 13.158, "b": 14.568, "c": 10.949, "beta": 123.57}, "sites": [["Ce", "4e", 0, 0.124, 0.25], ["Ce", "4e", 0, 0.6754, 0.25], ["Mo", "8f", 0.1543, 0.1058, 0.0284], ["Mo", "8f", 0.2488, 0.186, 0.6984], ["Sb", "8f", 0.134, 0.4864, 0.5369], ["O", "8f", 0.0178, 0.443, 0.5986], ["O", "8f", 0.0773, 0.0181, 0.9027], ["O", "8f", 0.0848, 0.2107, 0.9424], ["O", "8f", 0.1224, 0.2634, 0.2796], ["O", "8f", 0.1438, 0.0874, 0.1808], ["O", "8f", 0.1431, 0.1609, 0.5137], ["O", "8f", 0.1831, 0.2637, 0.7582], ["O", "8f", 0.1918, 0.4076, 0.9292], ["O", "8f", 0.2049, 0.4209, 0.1971]], "relaxed_in": "r²SCAN+U (U = 1 eV on Ce and 2.7 eV on Mo)", "before_relaxation": {"source": "a calculated one from the Materials Project", "space_group": "C2/c", "cell": {"a": 13.27, "b": 14.699, "c": 11.07, "beta": 123.46}, "sites": [["Ce", "4e", 0, 0.1235, 0.25], ["Ce", "4e", 0, 0.6757, 0.25], ["Mo", "8f", 0.1544, 0.1057, 0.0278], ["Mo", "8f", 0.2485, 0.1864, 0.6965], ["Sb", "8f", 0.134, 0.4867, 0.5373], ["O", "8f", 0.0178, 0.4421, 0.5993], ["O", "8f", 0.0783, 0.0167, 0.9011], ["O", "8f", 0.086, 0.2116, 0.9394], ["O", "8f", 0.1204, 0.2618, 0.2778], ["O", "8f", 0.1403, 0.088, 0.179], ["O", "8f", 0.1453, 0.1594, 0.5106], ["O", "8f", 0.1779, 0.2637, 0.7526], ["O", "8f", 0.1888, 0.4075, 0.9245], ["O", "8f", 0.2051, 0.4205, 0.197]]}}, "values": {"formation_energy_eV_per_atom": -2.31, "energy_above_hull_meV_per_atom": 11, "band_gap_eV": 1.22, "gap_is_direct": true, "least_direct_gap_eV": 1.22, "density_g_per_cm3": 4.54, "volume_Å3_per_atom": 16.81, "magnetic_order": "ferromagnetic", "kind_of_order_is_decided_in_this_method": false, "net_moment_μB_per_formula_unit": 1.0, "band_gap_with_spin_orbit_eV": 1.17, "dimensions_of_bonding": 3, "is_polar": false, "nearest_neighbours_Å": {"Mo–O": 1.74, "Sb–O": 1.99, "Ce–O": 2.42}, "neighbours": {"Ce1 and Ce2": "8 O at 2.42 to 2.52 Å", "Mo1 and Mo2": "4 O at 1.74 to 1.83 Å [MoO₄ tetrahedron, angles 102 to 114°]", "Sb": "4 O (2 at 1.99, 1 at 2.08 and 1 at 2.31 Å) [SbO₄, all to one side, with angles of 76 to 151°]", "O1": "2 Sb at 1.99 and 2.08 Å (102° apart) and 1 Ce at 2.49 Å", "O2, O3, O4, O5, O6 and O7": "1 Mo at 1.74 to 1.77 Å and 1 Ce at 2.42 to 2.52 Å", "O8": "1 Mo at 1.82 Å, 1 Sb at 2.31 Å and 1 Ce at 2.49 Å", "O9": "1 Mo at 1.83 Å and 1 Sb at 1.99 Å (Mo–O–Sb 164°)"}, "shortest_distances_of_other_pairs_Å": {"Sb–Sb": 3.18, "Mo–Sb": 3.67, "Ce–Sb": 3.8, "Ce–Mo": 3.92, "Mo–Mo": 3.94}, "lowest_mixture_of_other_formulas": [{"formula": "Ce2Mo3O12", "space_group": "C2/c", "share_of_atoms": 0.654, "formation_energy_eV_per_atom": -2.624, "structure_is_from": "the Materials Project"}, {"formula": "SbO2", "space_group": "C2/c", "share_of_atoms": 0.231, "formation_energy_eV_per_atom": -1.597, "structure_is_from": "the Materials Project"}, {"formula": "MoO2", "space_group": "P4_2/mnm", "share_of_atoms": 0.115, "formation_energy_eV_per_atom": -2.052, "structure_is_from": "the Materials Project"}], "energy_above_that_mixture_meV_per_atom": 11}, "notes_on_the_results": {"notes": ["The lowest orders that were compared lie within 1 meV per magnetic atom of each other, so in this method the crystal would order only below about 10 K, if at all, unless other pairs of spins couple more strongly.", "Through its 8 O, Ce1 shares corners with 8 Mo. Through its 8 O, Ce2 shares edges with 2 Sb, and corners with 6 Mo and 2 Sb. Through its 4 O, Mo1 shares corners with 4 Ce and 1 Sb. Through its 4 O, Mo2 shares corners with 3 Ce and 1 Sb. Through its 4 O, Sb shares edges with 1 Ce and 1 Sb, and corners with 1 Ce and 2 Mo.", "The relaxed crystal is itself among the listed phases, one from the Materials Project, and the Materials Project or the COD lists a sample in its space group.", "The magnetic order is undecided, since the lowest states are too close to rank with confidence.", "Occupations of the f and d shells' natural orbitals, out of 1 for each spin, with U = 1 eV on Ce and 2.7 eV on Mo: Ce1, majority 0.99, 0.03, 0.02 × 2, 0.01 × 3 and minority 0.02 × 3, 0.01 × 4; Ce2, majority 0.99, 0.02 × 3, 0.01 × 3 and minority 0.02 × 3, 0.01 × 3, 0.00; Mo1, 0.41, 0.40 × 2, 0.39, 0.38 in both spins; Mo2, 0.41, 0.40 × 2, 0.39, 0.38 in both spins.", "The band gap is direct, at a point near k = (0.47, 0.07, 0.16). Both edges of the gap belong to the majority spin. The valence bands are as high at Γ, to within 0.01 eV. Here k is in the reciprocal axes of the conventional cell."]}, "run_times": {"relaxation_and_ground_state": ["The learned potential PET-MAD, first guess at the structure, which DFT may not use (52 atoms): 21 s on 4 vCPUs (AMD EPYC).", "r²SCAN+U single point, 33 runs: from 36 s (52 atoms, 9 k-points, spin-polarised, light settings) to 11 min (52 atoms, 48 k-points, spin-polarised) on 16 vCPUs, summing to 90 min.", "r²SCAN+U search for the lowest filling of the orbitals, 2 runs (52 atoms, 4 k-points, spin-polarised, light settings): 1.8 to 5.0 min each on 4 vCPUs (AMD EPYC).", "r²SCAN+U relaxation (52 atoms, 3×3×3 k-mesh, spin-polarised, 13 steps): 22 min on 16 vCPUs (AMD EPYC).", "r²SCAN+U single point with band energies, 3 runs (52 atoms, spin-polarised): from 1.8 min (2×2×2 k-mesh, bands at 13 k-points) to 5.5 min (48 k-points, bands at 60 k-points) on 16 vCPUs (AMD EPYC), summing to 11 min.", "r²SCAN+U+SOC single point with band energies (52 atoms, 2×2×2 k-mesh, bands at 13 k-points): 14 min on 32 vCPUs (AMD EPYC).", "Together these used 41 vCPU-hours."]}}